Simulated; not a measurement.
{"formula": "C10H8BiCl3N2", "space_group": "P-1", "property": "orbital make-up of the electronic states", "method": {"name": "r²SCAN+rVV10, with Löwdin's projections of the states", "program": "our DFT code", "known_error": "In our tests on 61 crystals, our DFT code and VASP agreed within 0.05 eV on a centre and 1 point on a share nine times in ten, but another choice of orbitals often changes a share by 10 to 60% of itself, and typically moves a centre by 0.1 eV, or by 0.3 for an early metal's d and 0.7 for a metal's p."}, "notes": ["Our DFT code projects the states on free atoms' orbitals, made orthogonal by Löwdin's method, and our own script averages over energy, so counts and shares are approximate.", "A shell's centre is the mean energy of the middle 80% of its filled states, over all its element's atoms, and its marks are the means around their 10% and 90% points. Its count includes its share of the bonds, so a formally empty shell has one too.", "Energies are from the valence-band top, and states are counted down to −12 eV, or −17 for Bi 6s. A shell may have gaps between its marks, so its centre is a mean and needn't be a level. Weight in a distant band can pull a mark far out, and the centre too.", "The shares of the highest filled and the lowest empty state are means over any states that are degenerate with them. Those within 0.3 eV can differ, since a flatter band nearby can outweigh that state.", "The rest of the states lies in shells that aren't named, such as most elements' outer s, or in no orbital, as between the atoms.", "These states are calculated without spin–orbit coupling, which would split Bi 6p."], "caution": "Some of these results are doubtful; see the notes after them.", "structure": {"cell": {"a": 8.138, "b": 8.661, "c": 9.724, "alpha": 65.48, "beta": 87.13, "gamma": 87.79}, "sites": [["N", "2i", 0.1612, 0.1221, 0.2186], ["N", "2i", 0.2503, 0.3104, 0.7627], ["H", "2i", -0.0143, 0.2631, 0.2794], ["H", "2i", 0.0921, 0.4002, 0.8867], ["H", "2i", 0.1817, 0.4714, 0.2822], ["H", "2i", 0.2882, 0.6034, 0.8998], ["H", "2i", 0.3523, -0.0079, 0.1629], ["H", "2i", 0.3644, 0.5703, 0.3584], ["H", "2i", 0.4237, 0.2371, 0.6381], ["H", "2i", 0.434, 0.8151, 0.8355], ["Bi", "2i", 0.0373, 0.0974, 0.7629], ["C", "2i", 0.1151, 0.2536, 0.2508], ["C", "2i", 0.2142, 0.4122, 0.8332], ["C", "2i", 0.2267, 0.3686, 0.2539], ["C", "2i", 0.3205, 0.1007, 0.1881], ["C", "2i", 0.3251, 0.5257, 0.84], ["C", "2i", 0.3937, 0.3477, 0.2229], ["C", "2i", 0.3995, 0.3199, 0.6957], ["C", "2i", 0.4392, 0.2103, 0.1882], ["C", "2i", 0.4822, 0.5353, 0.772], ["C", "2i", 0.4824, 0.5709, 0.3018], ["Cl", "2i", 0.1221, 0.6871, 0.4583], ["Cl", "2i", 0.1769, 0.8241, 0.0242], ["Cl", "2i", 0.235, 0.0039, 0.6001]], "relaxed_in": "r²SCAN+rVV10", "starting_structure": "a measured one from the Crystallography Open Database"}, "values": {"filled_shells": {"N 2p": {"electrons_per_atom": 3.6, "centre_eV": -4.46, "lower_mark_eV": -10.0, "upper_mark_eV": -1.1}, "H 1s": {"electrons_per_atom": 0.7, "centre_eV": -5.83, "lower_mark_eV": -10.0, "upper_mark_eV": -3.0}, "Bi 6s": {"electrons_per_atom": 2.0, "centre_eV": -8.62, "lower_mark_eV": -12.7, "upper_mark_eV": -0.8}, "Bi 6p": {"electrons_per_atom": 1.5, "centre_eV": -3.0, "lower_mark_eV": -4.9, "upper_mark_eV": -2.3}, "C 2p": {"electrons_per_atom": 2.8, "centre_eV": -4.93, "lower_mark_eV": -9.9, "upper_mark_eV": -1.1}, "Cl 3p": {"electrons_per_atom": 5.5, "centre_eV": -1.5, "lower_mark_eV": -3.1, "upper_mark_eV": -0.6}}, "shares_within_0.3_eV_of_the_valence_band_top_percent": {"Cl 3p": 56, "N 2p": 16, "Bi 6s": 14, "C 2p": 6, "H 1s": 2, "Bi 6p": 1, "the rest": 5}, "shares_within_0.3_eV_of_the_conduction_band_bottom_percent": {"C 2p": 68, "N 2p": 25, "Bi 6p": 2, "Cl 3p": 1, "the rest": 3}, "shares_of_the_highest_filled_state_percent": {"Cl 3p": 57, "N 2p": 15, "Bi 6s": 14, "C 2p": 7, "H 1s": 1, "Bi 6p": 1, "the rest": 5}, "shares_of_the_lowest_empty_state_percent": {"C 2p": 66, "N 2p": 25, "Bi 6p": 4, "Cl 3p": 2, "the rest": 3}}, "ground_state": {"method": "r²SCAN+rVV10", "program": "our DFT code", "energy_above_hull_meV_per_atom": 218, "magnetic_order": "none"}, "notes_on_the_results": {"notes": ["What a shell has below the lowest energy that is counted, as in the 2s bands of N, O and F, is left out, so its count can be short. That limit may run through a band here, so the marks and centres of N 2p and H 1s may depend on it.", "The remaining notes are on the crystal's structure and ground state.", "Spin–orbit coupling narrows the gap in r²SCAN+rVV10 little, if at all. In our tests on such compounds of Pb, Bi or Po, that gap was typically 20 to 30% narrower than HSE06's, which may itself be too wide."]}, "run_times": {"this_property": ["Our DFT code, r²SCAN+rVV10 single point with density of states (48 atoms, 36 k-points, 7×7×7 k-mesh for the density of states): 2.2 min on 16 vCPUs (AMD EPYC)."]}}